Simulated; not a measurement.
{"material": "amorphous Tm₀.₇Sr₀.₃O₁.₃₅ on GaN", "family": "amorphous insulators on GaN and silicon carbide", "design": {"channel": "GaN", "host": "Tm", "guest": "Sr", "share": 0.3, "nitrogen": 0}, "what": "one cell of amorphous Tm₀.₇Sr₀.₃O₁.₃₅", "formula": "Sr13Tm30O58", "method": "Quenched from the melt with the learned potential PET-MAD, which also gave the vibrations, and relaxed with its cell in r²SCAN (our DFT code). The gap with vibrations is from one snapshot, so its difference from the gap at rest is noisy. A gap is at Γ. It passes over one filled level for every 20 anions, and up to as many empty ones that are spread over fewer than ten atoms. The optical permittivity is from r²SCAN in VASP.", "check_against_measurements": {"summary": "Barriers for holes were compared with 18 photoemission values from three groups, mostly of simple oxides on GaN. A change of insulator within one group's values was 0.63 eV off, against 1.03 eV for predicting no change, but among the metal oxides alone it was hardly better than predicting no change. Barriers for electrons failed the same check (1.6 eV off, no better than no change), and oxynitrides, the interface's own dipole and the other properties are unchecked.", "properties": {"barrier for holes": {"bar": "missed, with an error in a change of 0.63 eV, where 0.5 was allowed and predicting no change gives 1.03", "least_change_taken_as_resolved": "0.65 eV"}}, "failed": {"barrier for electrons": "an error in a change of 1.63 eV, against a bar of 0.50 and 1.60 for predicting no change"}}, "caveats": ["The learned potential treated Tm as Lu. DFT has Tm with its 4f shell in the core, so the edges leave out any 4f levels.", "The hybrid's gaps of these glasses can miss those of real films by about 2 eV either way. Silica's is 9.9 eV against a measured 8.9 (Afanas'ev and Stesmans, 2000), and MgO's barriers on GaN are 2.3 eV for holes and 0.1 for electrons, against a measured 1.2 and 2.8 (Supardan and colleagues, 2019)."], "caution": "Some of these results are doubtful; see the notes after them.", "quench_ps": 13.8, "partly_crystallised": false, "density_g_cm3": 7.258, "optical_permittivity_zz": 3.491, "gap_ev": {"r2scan": 3.489, "hse06": 4.458, "dielectric_dependent_pbe0": 5.509, "dielectric_dependent_pbe0_with_vibrations": 5.268}, "cations": {"Sr": {"anions_around": 5.385, "median_bond_angstrom": 2.522}, "Tm": {"anions_around": 5.733, "median_bond_angstrom": 2.214}}, "largest_force_left_ev_angstrom": 0.026, "structure_from_learned_potential": {"lattice_angstrom": [[11.71, 0.0, 0.0], [0.0, 11.71, 0.0], [0.0, 0.0, 11.71]], "sites_fractional": [["O", 0.9933, 0.9814, 0.4485], ["O", 0.6251, 0.7768, 0.1708], ["Tm", 0.9954, 0.3147, 0.6885], ["O", 0.6263, 0.2165, 0.273], ["Tm", 0.6794, 0.5432, 0.7896], ["Tm", 0.394, 0.5966, 0.8122], ["O", 0.9227, 0.0307, 0.19], ["Tm", 0.2932, 0.5296, 0.0696], ["O", 0.211, 0.1729, 0.1789], ["O", 0.3671, 0.4497, 0.919], ["Sr", 0.2936, 0.3154, 0.3178], ["O", 0.1643, 0.4183, 0.0187], ["Tm", 0.8572, 0.0702, 0.3808], ["Tm", 0.5638, 0.1574, 0.4338], ["O", 0.693, 0.467, 0.9498], ["Sr", 0.5099, 0.8081, 0.0022], ["Sr", 0.7334, 0.0667, 0.8921], ["Tm", 0.1936, 0.0437, 0.7992], ["O", 0.7835, 0.6912, 0.8888], ["Tm", 0.0145, 0.3084, 0.4163], ["O", 0.1176, 0.3648, 0.5569], ["Tm", 0.5385, 0.082, 0.1748], ["Tm", 0.7996, 0.1786, 0.1489], ["Sr", 0.1526, 0.0195, 0.3058], ["O", 0.3384, 0.2565, 0.7344], ["O", 0.0849, 0.6444, 0.4223], ["O", 0.0952, 0.38, 0.2654], ["O", 0.501, 0.0113, 0.3432], ["O", 0.8573, 0.2074, 0.7826], ["O", 0.941, 0.209, 0.0323], ["Tm", 0.0901, 0.2858, 0.1105], ["O", 0.6892, 0.0325, 0.1029], ["O", 0.6142, 0.5216, 0.3888], ["Sr", 0.5348, 0.3512, 0.022], ["O", 0.4105, 0.4348, 0.1717], ["O", 0.4084, 0.242, 0.4962], ["O", 0.9195, 0.4795, 0.0229], ["O", 0.8588, 0.7143, 0.1851], ["O", 0.1047, 0.1698, 0.7022], ["O", 0.3283, 0.6586, 0.6565], ["Tm", 0.9125, 0.809, 0.8223], ["Tm", 0.6457, 0.8053, 0.7596], ["Sr", 0.511, 0.599, 0.5492], ["Sr", 0.0536, 0.5686, 0.9038], ["O", 0.2805, 0.8363, 0.3529], ["O", 0.3974, 0.9315, 0.1283], ["O", 0.1095, 0.4237, 0.784], ["Tm", 0.4681, 0.025, 0.7558], ["O", 0.9803, 0.6656, 0.7097], ["Tm", 0.0081, 0.0255, 0.0143], ["Tm", 0.2978, 0.0753, 0.0484], ["O", 0.0489, 0.943, 0.8277], ["O", 0.912, 0.2149, 0.546], ["O", 0.8825, 0.455, 0.4483], ["O", 0.5464, 0.6771, 0.8466], ["O", 0.3464, 0.5395, 0.3976], ["O", 0.7132, 0.245, 0.0058], ["O", 0.2963, 0.6826, 0.954], ["Tm", 0.789, 0.8864, 0.1484], ["Sr", 0.3414, 0.8473, 0.5607], ["O", 0.4427, 0.1763, 0.0634], ["O", 0.158, 0.184, 0.4187], ["O", 0.8195, 0.704, 0.4488], ["Sr", 0.959, 0.03, 0.645], ["O", 0.1571, 0.6523, 0.1622], ["O", 0.5208, 0.4741, 0.7186], ["Tm", 0.7489, 0.2206, 0.6291], ["O", 0.7181, 0.0815, 0.5081], ["Sr", 0.1517, 0.5633, 0.6031], ["Tm", 0.4886, 0.3091, 0.6521], ["O", 0.7479, 0.5101, 0.2163], ["Tm", 0.7102, 0.6731, 0.3099], ["O", 0.6965, 0.6588, 0.6455], ["O", 0.7786, 0.9123, 0.33], ["Tm", 0.2517, 0.7944, 0.0913], ["Tm", 0.2322, 0.6631, 0.3303], ["O", 0.5862, 0.1698, 0.7201], ["O", 0.1508, 0.9418, 0.0892], ["Tm", 0.8578, 0.591, 0.5837], ["O", 0.8029, 0.8978, 0.7167], ["Tm", 0.2357, 0.3275, 0.8668], ["O", 0.298, 0.0265, 0.6459], ["O", 0.5844, 0.9366, 0.8663], ["O", 0.1702, 0.1652, 0.9426], ["O", 0.8707, 0.9158, 0.9778], ["O", 0.6398, 0.313, 0.5194], ["Tm", 0.4762, 0.5555, 0.281], ["Sr", 0.9663, 0.8031, 0.3606], ["Tm", 0.7825, 0.5902, 0.0512], ["Sr", 0.6878, 0.8699, 0.5072], ["O", 0.8246, 0.4359, 0.7251], ["Sr", 0.9747, 0.5432, 0.2507], ["Tm", 0.8341, 0.341, 0.9207], ["O", 0.3833, 0.6869, 0.188], ["O", 0.3426, 0.9917, 0.8857], ["O", 0.546, 0.7405, 0.4004], ["Tm", 0.2386, 0.2005, 0.5781], ["Tm", 0.7332, 0.3858, 0.3638], ["O", 0.5241, 0.885, 0.6462], ["Tm", 0.4597, 0.843, 0.2822], ["O", 0.8652, 0.2483, 0.3058]]}, "structure_after_r2scan": {"lattice_angstrom": [[11.904, 0.178, -0.199], [0.178, 11.43, -0.417], [-0.199, -0.417, 12.019]], "sites_fractional": [["O", 0.9715, 0.001, 0.4668], ["O", 0.6734, 0.7275, 0.1283], ["Tm", 0.9727, 0.3264, 0.6925], ["O", 0.6438, 0.2145, 0.2949], ["Tm", 0.7034, 0.5494, 0.7992], ["Tm", 0.4161, 0.6009, 0.7935], ["O", 0.9385, 0.0108, 0.1819], ["Tm", 0.3182, 0.529, 0.0287], ["O", 0.2117, 0.1796, 0.1847], ["O", 0.3416, 0.4394, 0.8519], ["Sr", 0.283, 0.3135, 0.3342], ["O", 0.1941, 0.4017, 0.0264], ["Tm", 0.8291, 0.0889, 0.4084], ["Tm", 0.5499, 0.1851, 0.4514], ["O", 0.7204, 0.4537, 0.9445], ["Sr", 0.5426, 0.8232, 0.0039], ["Sr", 0.7339, 0.0568, 0.8912], ["Tm", 0.187, 0.0314, 0.7988], ["O", 0.8457, 0.651, 0.9025], ["Tm", 0.0103, 0.3045, 0.4287], ["O", 0.107, 0.3702, 0.5855], ["Tm", 0.5479, 0.0928, 0.1827], ["Tm", 0.8147, 0.158, 0.1554], ["Sr", 0.1284, 0.0255, 0.2909], ["O", 0.3221, 0.2008, 0.7679], ["O", 0.1032, 0.6534, 0.4045], ["O", 0.094, 0.3753, 0.2885], ["O", 0.4809, 0.0475, 0.3426], ["O", 0.8431, 0.2095, 0.7837], ["O", 0.9516, 0.1944, 0.0473], ["Tm", 0.0893, 0.3006, 0.1188], ["O", 0.6899, 0.0142, 0.1052], ["O", 0.618, 0.5349, 0.3706], ["Sr", 0.558, 0.3322, 0.9851], ["O", 0.4688, 0.4791, 0.1023], ["O", 0.3914, 0.2623, 0.54], ["O", 0.9416, 0.4523, 0.072], ["O", 0.8874, 0.7122, 0.2009], ["O", 0.0962, 0.1761, 0.7151], ["O", 0.3452, 0.6374, 0.6367], ["Tm", 0.9125, 0.7972, 0.8162], ["Tm", 0.6274, 0.8147, 0.7356], ["Sr", 0.5278, 0.5378, 0.5389], ["Sr", 0.0425, 0.5677, 0.9625], ["O", 0.2658, 0.8461, 0.3521], ["O", 0.412, 0.9434, 0.1264], ["O", 0.0271, 0.3848, 0.8547], ["Tm", 0.4477, 0.0354, 0.7599], ["O", 0.9776, 0.6666, 0.6805], ["Tm", 0.0173, 0.015, 0.0105], ["Tm", 0.3031, 0.086, 0.0512], ["O", 0.042, 0.934, 0.8268], ["O", 0.886, 0.2239, 0.5522], ["O", 0.8871, 0.4564, 0.4456], ["O", 0.5705, 0.6883, 0.8431], ["O", 0.3489, 0.5332, 0.3387], ["O", 0.7309, 0.2329, 0.02], ["O", 0.3341, 0.6844, 0.9342], ["Tm", 0.812, 0.875, 0.145], ["Sr", 0.3328, 0.8281, 0.5527], ["O", 0.4506, 0.1868, 0.0726], ["O", 0.1582, 0.1835, 0.4267], ["O", 0.8131, 0.7143, 0.4532], ["Sr", 0.935, 0.0399, 0.6628], ["O", 0.1795, 0.654, 0.1116], ["O", 0.5442, 0.4663, 0.7349], ["Tm", 0.7252, 0.2618, 0.6467], ["O", 0.69, 0.0981, 0.5265], ["Sr", 0.1458, 0.5782, 0.5841], ["Tm", 0.4403, 0.3172, 0.7115], ["O", 0.7648, 0.5053, 0.2247], ["Tm", 0.7171, 0.681, 0.3039], ["O", 0.6857, 0.6522, 0.6435], ["O", 0.7708, 0.9206, 0.3259], ["Tm", 0.2751, 0.8028, 0.0617], ["Tm", 0.2304, 0.6656, 0.2901], ["O", 0.5675, 0.1928, 0.7423], ["O", 0.1661, 0.9479, 0.0853], ["Tm", 0.8443, 0.5913, 0.5767], ["O", 0.7903, 0.8933, 0.7271], ["Tm", 0.1949, 0.3074, 0.8639], ["O", 0.2744, 0.0067, 0.6419], ["O", 0.574, 0.9485, 0.8557], ["O", 0.1608, 0.1531, 0.9484], ["O", 0.8741, 0.9056, 0.9737], ["O", 0.6351, 0.3438, 0.509], ["Tm", 0.4888, 0.5801, 0.2529], ["Sr", 0.9622, 0.8122, 0.3848], ["Tm", 0.788, 0.582, 0.068], ["Sr", 0.6675, 0.8825, 0.4926], ["O", 0.8115, 0.4353, 0.6903], ["Sr", 0.9662, 0.5358, 0.2766], ["Tm", 0.8615, 0.3239, 0.9433], ["O", 0.3824, 0.7146, 0.1817], ["O", 0.3349, 0.9801, 0.8877], ["O", 0.5488, 0.76, 0.3581], ["Tm", 0.2248, 0.1835, 0.5887], ["Tm", 0.7329, 0.3849, 0.3575], ["O", 0.5076, 0.8977, 0.6318], ["Tm", 0.4268, 0.874, 0.2891], ["O", 0.8744, 0.2376, 0.3137]]}, "notes_on_the_results": {"known_limit": "Against 12 measured cases on GaN and SiC, ten of this method's conduction edges were within about 0.8 eV, as often high as low. MgO's was about 3 eV too low, and that of an oxide of Al and Ti 1.5 eV too high. So a change in the barrier for electrons between insulators was no better than predicting none. Where our DFT code holds a lanthanide's 4f shell in the core, it uses pslibrary's PAW files with an added f projector. That projector was set by agreement with VASP, so a repeat in VASP isn't wholly independent. "}, "run_times": ["r²SCAN and HSE06 on the channel's crystal in our DFT code (4 atoms): 11 s on 16 vCPUs (Intel Xeon).", "melt, quench and vibrations of the glass with PET-MAD, 6 runs (101 atoms): 1,858 to 2,205 s each on 4 vCPUs (AMD EPYC).", "r²SCAN relaxation of the glass in our DFT code, 6 runs (101 atoms): 130 to 742 s each on 16 vCPUs (AMD EPYC, Intel Xeon).", "levels of the glass in our DFT code, once with HSE06 and twice with dielectric-dependent PBE0, 6 runs (101 atoms): 236 to 403 s each on 16 vCPUs (AMD EPYC, Intel Xeon).", "melt and quench of the insulator on the channel with PET-MAD, 10 runs (278 atoms): 1,214 to 5,338 s each on 16 vCPUs (AMD EPYC, Intel Xeon).", "r²SCAN relaxation of the stack in our DFT code, 10 runs (368 atoms): 481 to 932 s each on 16 vCPUs (AMD EPYC, Intel Xeon)."]}